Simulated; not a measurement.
{"series": "Films of ZrIr3 (space group Pm-3m) with diffuse faces", "what_changes": "the face and the current's direction", "about": "These values are gathered from the members' own records, and the series may have further members that aren't given here. A pair of members is compared in the methods that have both. The methods disagree on it if two put it in opposite orders, each by more than any stated margin, and it's otherwise too close to tell if one is within that margin. Signs are counted likewise. A percentage is null where the mean size is within the margin. Agreement between methods doesn't show that they're right.", "quantities": [{"quantity": "the resistivity at 10 nm and 295 K, in µΩ cm", "methods_and_checks": ["Plane-wave PAW DFT, on perfect crystals, each at its functional's own 0 K lattice. Each film or square line is a flawless single crystal at 295 K, with the bulk's bands, and with walls that are assumed to scatter every electron diffusely. Grain boundaries, liners, surface states and confinement are left out, so the narrowest widths only show that model's limit. It's solved in the relaxation-time approximation, in which each state takes the transport time of the nearest patch of the Fermi surface in the bulk's full Boltzmann solution for scattering by phonons. A mean is over 192 evenly spread orientations, as for long grains in series. This model passed its lab check on elemental metals' films. With diffuse faces the main method differed from 16 measured rises in resistivity of thin single-crystal films, of 6 elemental metals and nearly all from one laboratory, by 39% on average (12 too low), where our limit for passing is 50%, and gave about half of the one magnet's. It differed from 12 less certain values by a factor of 1.5 on average. An earlier study of this model missed a stricter limit on more films. Lines are unchecked. No compound has a firm check. The indices count a conventional cell whose a, b and c are 3.96, 3.96 and 3.96 Å."], "members": [{"member": "(001), with the current along [100]", "r²SCAN": 13.6, "PBEsol": 14.2, "RPBE": 15.6, "r²SCAN with spin–orbit coupling": 16.2}, {"member": "(001), with the current at right angles to [100]", "r²SCAN": 13.6, "PBEsol": 14.2, "RPBE": 15.6, "r²SCAN with spin–orbit coupling": 16.2}, {"member": "(110), with the current along [001]", "r²SCAN": 13.4, "PBEsol": 14.0, "RPBE": 15.4, "r²SCAN with spin–orbit coupling": 16.2}, {"member": "(110), with the current at right angles to [001]", "r²SCAN": 13.1, "PBEsol": 13.5, "RPBE": 15.0, "r²SCAN with spin–orbit coupling": 15.9}, {"member": "(111), with the current along [10-1]", "r²SCAN": 13.6, "PBEsol": 14.1, "RPBE": 15.5, "r²SCAN with spin–orbit coupling": 16.3}, {"member": "(111), with the current at right angles to [10-1]", "r²SCAN": 13.6, "PBEsol": 14.1, "RPBE": 15.5, "r²SCAN with spin–orbit coupling": 16.3}], "agreement": {"margin": 0.1, "all methods": {"on_each_member's_sign": {"agree": 6, "disagree": 0}, "on_each_pair's_order": {"agree": 5, "disagree": 0, "too_close_to_tell": 10}}, "PBEsol against r²SCAN": {"on_each_member's_sign": {"agree": 6, "disagree": 0}, "on_each_pair's_order": {"agree": 7, "disagree": 0, "too_close_to_tell": 8}, "mean_difference": 0.533, "mean_absolute_difference_as_percent_of_the_mean_size": 4.0, "mean_absolute_difference_in_changes_between_members_as_percent_of_their_mean_size": 45.2}, "RPBE against r²SCAN": {"on_each_member's_sign": {"agree": 6, "disagree": 0}, "on_each_pair's_order": {"agree": 7, "disagree": 0, "too_close_to_tell": 8}, "mean_difference": 1.95, "mean_absolute_difference_as_percent_of_the_mean_size": 14.5, "mean_absolute_difference_in_changes_between_members_as_percent_of_their_mean_size": 29.0}, "r²SCAN with spin–orbit coupling against r²SCAN": {"on_each_member's_sign": {"agree": 6, "disagree": 0}, "on_each_pair's_order": {"agree": 5, "disagree": 0, "too_close_to_tell": 10}, "mean_difference": 2.7, "mean_absolute_difference_as_percent_of_the_mean_size": 20.0, "mean_absolute_difference_in_changes_between_members_as_percent_of_their_mean_size": 51.6}}}]}